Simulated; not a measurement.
{"formula": "Ca2PdF6", "space_group": "Cmce", "property": "Seebeck coefficient against doping and temperature", "of": {"carriers": "holes"}, "method": {"name": "Boltzmann equation at a constant relaxation time, on r²SCAN's bands with spin–orbit coupling", "program": "The DFT code and BoltzTraP2 26.3.1", "known_error": "In our only tests with gaps over 1 eV in r²SCAN, on three oxides and TiCoSb, whose gaps reach 2.2 eV, it fell short of all 14 measured coefficients, typically by a third. Our checks add no k-points between the lines that a note describes, so a value can occasionally be off by several times what they show, above all where many bands cross near an edge, as in a supercell."}, "notes": ["Each mass is that of one parabolic band with as many holes and the same conductivity or Seebeck coefficient. Those are of the holes alone, and count the undoped crystal's own among them.", "The values without an axis are for grains of all orientations side by side.", "While one sign of carrier conducts, the coefficient depends on how the relaxation time changes with energy, and not on its length. The second set of values has scattering in proportion to the density of states, which in doped crystals missed measurements by more, nearly always falling short, and sometimes had the wrong sign.", "Doping only moves the Fermi level in the static crystal's bands, which is crude at 10²¹ per cm³. Phonon drag and polarons are left out, and whether the crystal can be so doped or so heated isn't calculated.", "The remaining notes are on the crystal's structure and ground state.", "In our tests on compounds of Rh, Ir, Pd, Pt or Au with oxygen or a halogen, the gap in r²SCAN was typically 30 to 50% narrower than HSE06's, which may itself be too wide."], "caution": "Some of these results are doubtful; see the notes after them.", "structure": {"cell": {"a": 16.101, "b": 5.49, "c": 5.481}, "sites": [["Ca", "8d", 0.3332, 0, 0], ["Pd", "4a", 0, 0, 0], ["F", "8e", 0.25, 0.2357, 0.25], ["F", "16g", 0.0902, 0.1743, 0.8245]], "relaxed_in": "r²SCAN", "starting_structure": "a guess, made by putting other elements into another crystal's structure, and relaxing or resizing it with learned potentials"}, "values": {"net_doping_per_cm3": [1e+18, 1e+19, 1e+20, 1e+21], "seebeck_coefficient_microvolt_per_K": {"300 K": [823, 624, 425, 222], "600 K": [831, 632, 433, 230], "900 K": [708, 636, 439, 236]}, "seebeck_coefficient_with_scattering_by_density_of_states_microvolt_per_K": {"300 K": [802, 604, 405, 202], "600 K": [821, 622, 423, 220], "900 K": [629, 631, 435, 232]}, "seebeck_coefficient_by_axis_microvolt_per_K": {"a": {"300 K": [null, null, null, null], "600 K": [828, 630, 431, 228], "900 K": [null, 631, 434, 231]}, "b": {"300 K": [826, 627, 428, 225], "600 K": [832, 634, 435, 232], "900 K": [756, 639, 441, 238]}, "c": {"300 K": [824, 626, 427, 224], "600 K": [831, 633, 434, 231], "900 K": [714, 638, 441, 238]}}, "conductivity_over_relaxation_time_1e18_per_ohm_m_s": {"300 K": [0.00011, 0.0011, 0.011, 0.099], "600 K": [5.1e-05, 0.00051, 0.005, 0.047], "900 K": [3.6e-05, 0.00033, 0.0033, 0.031]}, "conductivity_over_relaxation_time_by_axis_1e18_per_ohm_m_s": {"a": {"300 K": [null, null, null, null], "600 K": [5.1e-05, 0.00051, 0.005, 0.047], "900 K": [null, 0.00033, 0.0033, 0.031]}, "b": {"300 K": [0.00011, 0.0011, 0.011, 0.099], "600 K": [5.1e-05, 0.00051, 0.0051, 0.048], "900 K": [3.5e-05, 0.00034, 0.0033, 0.032]}, "c": {"300 K": [0.00011, 0.0011, 0.011, 0.098], "600 K": [5e-05, 0.0005, 0.005, 0.047], "900 K": [3.5e-05, 0.00033, 0.0033, 0.031]}}, "undoped_seebeck_coefficient_microvolt_per_K": {"900 K": -741}, "undoped_seebeck_coefficient_with_scattering_by_density_of_states_microvolt_per_K": {"900 K": -848}, "undoped_seebeck_coefficient_by_axis_microvolt_per_K": {"a": {"900 K": null}, "b": {"900 K": -597}, "c": {"900 K": -736}}, "undoped_conductivity_over_relaxation_time_1e18_per_ohm_m_s": {"900 K": null}, "undoped_conductivity_over_relaxation_time_by_axis_1e18_per_ohm_m_s": {"a": {"900 K": null}, "b": {"900 K": 1.7e-05}, "c": {"900 K": 2.4e-05}}, "undoped_carriers_of_each_sign_per_cm3": {"900 K": 1.1e+17}, "fermi_level_below_the_valence_band_top_eV": {"300 K": [-0.23, -0.17, -0.11, -0.05], "600 K": [-0.48, -0.36, -0.24, -0.12], "900 K": [-0.73, -0.55, -0.37, -0.19]}, "conductivity_mass_in_electron_masses": {"300 K": [260, 260, 260, 280], "600 K": [560, 560, 560, 600], "900 K": [850, 850, 860, 910]}, "seebeck_mass_in_electron_masses": {"300 K": [13, 13, 13, 12], "600 K": [6.8, 6.8, 6.7, 6.2], "900 K": [4.7, 4.7, 4.7, 4.3]}, "highest_power_factor_over_relaxation_time_1e10_W_per_m_K2_s": {"300 K": 0.49, "600 K": 0.25, "900 K": 0.17}, "doping_at_that_power_factor_per_cm3": {"300 K": 1e+21, "600 K": 1e+21, "900 K": 1e+21}, "seebeck_coefficient_at_that_power_factor_microvolt_per_K": {"300 K": 222, "600 K": 230, "900 K": 236}, "gap_of_these_bands_eV": 1.8}, "ground_state": {"method": "r²SCAN", "program": "dft", "energy_above_hull_meV_per_atom": 10, "magnetic_order": "none"}, "notes_on_the_results": {"notes": ["The undoped crystal's own electrons and holes change the coefficient by 10 μV/K or more up to 10¹⁸ per cm³ at 900 K, and the second set's often at heavier doping and lower temperature too. Those values hang on the gap, and on giving electrons and holes the same relaxation time. r²SCAN usually makes a gap too narrow. HSE06 gives these bands a gap of 3.76 eV.", "The holes are so heavy that they may hop rather than move in bands, which the calculation assumes.", "The bands have a gap of 1.80 eV, against a gap of 1.84 eV without spin–orbit coupling.", "Within 0.3 eV of their top, the valence bands have maxima at Γ (one valley, shared by 2 bands).", "The sums count the calculated bands' states within 1.2 eV of the band edges, with BoltzTraP2's limit on the Fermi function's argument (fd._FD_XMAX) set to 60. For the second set, our script finds the mean squared velocity at each energy in bins of 0.005 meV, on up to eight randomly shifted k-meshes.", "BoltzTraP2 interpolated the bands from 150 k-points that symmetry leaves distinct, and misses further points near the edges by about 1 meV. The crystal's lattice planes lie up to 8.1 Å apart, so each k-point near a band edge was put on a line of 16 across the zone, at right angles to those planes. As a check, the sums were repeated with lines of half as many, and with a Fourier series that is smoother from one line to the next, each time with other random shifts. That changes the given tables of Seebeck coefficients and conductivities by 5% or less, with a coefficient's size taken as at least 86 μV/K and at most 500. Any that it changes by over 5%, or doesn't give, is null, as is an axis's coefficient wherever its conductivity is. So is any mass or power factor that rests on one, or itself changes by over 10%, or whose best doping isn't settled.", "The undoped values hang on the gap, and the coefficient above all on the assumption that electrons and holes have the same relaxation time. At 300 and 600 K so few carriers cross the gap that they aren't given.", "The highest power factor is sought among the dopings of 10¹⁷ to 10²¹ per cm³ that give the coefficient the carriers' own sign, and leave the Fermi level within 0.5 eV of the gap. At 300, 600 and 900 K it is still rising at one of those limits."]}, "run_times": {"this_property": ["r²SCAN+SOC single point with band energies, 2 runs (18 atoms, 36 k-points): 18 s (bands at 40 k-points) and 43 s (bands at 42 k-points) on 16 vCPUs.", "r²SCAN+SOC single point with band energies (18 atoms, 36 k-points, bands at 114 k-points): 1.8 min on 16 vCPUs (Intel Xeon).", "BoltzTraP2, band interpolation and Boltzmann transport, 3 runs (18 atoms, 10 bands): from 13 s (150 irreducible k-points) to 16 s (84 irreducible k-points) on 4 vCPUs (AMD EPYC), summing to 45 s.", "BoltzTraP2, band interpolation and search for valleys (18 atoms, 10 bands, 42 irreducible k-points): 1 s on 4 vCPUs (AMD EPYC).", "Together these used 47 vCPU-minutes."]}}